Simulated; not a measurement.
{"formula": "Nb2Mn3Ni", "space_group": "P6_3/mmc", "property": "magnetic ground state among collinear orders", "method": {"name": "r²SCAN", "program": "dft", "known_error": "On metals of V to Ni other than oxides and halides in our tests, it told rightly whether a magnet has a net moment or is an antiferromagnet in 82 of 96, made strong magnets' net moments 14% too large on average, and gave moments to 13 of 22 that have no magnetic order. Its competing phases and elements may have used any of our builds. Put on one zero, their energies agreed within 0.13 meV per atom in nine of ten, but about one magnetic run in fifty ended in another state."}, "notes": ["The moments are spins alone, and a site's is that within a sphere whose radius is about 0.4 of its atom's shortest bond.", "Plain r²SCAN's moments in the antiferromagnetic metals that we tested were about right where the measured ones are large, but 1 to 2 μB too high where those are about 2 μB or less. Plain r²SCAN also gives moments, small or large, to many metals that have no magnetic order."], "caution": "Some of these results are doubtful; see the notes after them.", "values": {"magnetic_order": "antiferromagnetic", "kind_of_order_is_decided_in_this_method": true, "net_moment_μB_per_formula_unit": 0.0, "site_moments_μB": {"Nb": [0.19, -0.19], "Mn": [2.99, -2.99, 2.97, -2.97], "Ni": [0.72, -0.72]}, "list_of_orders": [{"order": "spins opposed in none of the Mn–Mn pairs at 2.51 Å, 2/3 at 2.54 Å and 2/3 at 4.19 Å", "energy_meV_per_magnetic_atom": -33}, {"order": "spins opposed in 2/3 of the Mn–Mn pairs at 2.51 Å, 2/3 at 2.54 Å and 1/3 at 4.19 Å", "energy_meV_per_magnetic_atom": -13.9}, {"order": "spins opposed in none of the Mn–Mn pairs at 2.51 Å, 2/3 at 2.54 Å and 1/3 at 4.19 Å", "energy_meV_per_magnetic_atom": -9.8}, {"order": "the ground state's order (spins opposed in 2/3 of the Mn–Mn pairs at 2.51 Å, none at 2.54 Å and none at 4.19 Å)", "energy_meV_per_magnetic_atom": -4.3}, {"order": "parallel spins on Mn with Nb opposed", "energy_meV_per_magnetic_atom": 0}]}, "structure": {"cell": {"a": 4.987, "c": 7.927}, "sites": [["Nb", "4f", "1/3", "2/3", 0.0658], ["Mn", "6h", 0.8293, 0.6586, 0.25], ["Ni", "2a", 0, 0, 0]], "relaxed_in": "r²SCAN", "starting_structure": "a calculated one from the Alexandria database"}, "ground_state": {"method": "r²SCAN", "program": "dft", "energy_above_hull_meV_per_atom": 31}, "notes_on_the_results": {"notes": ["By their coarse meshes of k-points, the list's energies can be several meV off.", "Spins are opposed in 2/3 of the Mn–Mn pairs at 2.43 Å and in none of the Mn–Ni pairs at 2.47 Å.", "This is the lowest state found from 16 collinear starts. The list's distances and energies, per Mn or Ni atom, are from rougher runs with fewer k-points, on the structure relaxed from parallel spins. With the two compared states relaxed and with the full k-points, this state lies 49 meV per Mn or Ni atom below the state whose large Mn spins are parallel. The order that is lowest in the list ends 1.5 meV per Mn or Ni atom above this one. The list leaves out further states, from +2.7 up.", "In its magnetic order, a distortion strains the crystal by up to 1.3% and shifts atoms by up to 0.08 Å, which is averaged out in the structure that is given."]}}